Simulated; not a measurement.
{"formula": "Ta8CN7", "space_group": "Fm-3m", "property": "vacancy", "of": {"defect": "Ta vacancy", "charge": 0}, "method": {"name": "r²SCAN supercell, relaxed in a fixed cell", "program": "dft", "known_error": "In 25 pure metals the vacancy's energy was 0.3 eV from the measured one on average and up to 1.1 eV off; no alloy or metallic compound was checked, and of magnetic compounds only two oxides, whose O vacancies were 0.3 and 0.9 eV too high."}, "notes": ["An element's sites are numbered in the order in which the structure lists them.", "The values leave out spin–orbit coupling."], "values": {"formation_energy_with_its_atom_put_in_its_element_eV": null, "element_as": null, "change_of_net_moment_muB": null}, "structure": {"cell": {"a": 8.817}, "sites": [["Ta", "8c", 0.25, 0.25, 0.25], ["Ta", "24e", 0.2426, 0, 0], ["C", "4a", 0, 0, 0], ["N", "4b", 0.5, 0.5, 0.5], ["N", "24d", 0, 0.25, 0.25]], "relaxed_in": "r²SCAN", "starting_structure": "an ordered model of a disordered alloy, made by putting other elements into a structure from the Materials Project or the Crystallography Open Database and relaxing it with the learned potential PET-OMat"}, "ground_state": {"method": "r²SCAN", "program": "dft", "energy_above_hull_meV_per_atom": 325, "magnetic_order": "none"}, "notes_on_the_results": {"notes": ["Its energy isn't settled. The crystal itself has a lower form, into which the defect lets it relax. With the atom put back, the supercell of 96 atoms relaxes to 53 meV per atom under the crystal, or 5.12 eV in all. There Ta has moved furthest, by 0.23 Å, and to within 0.1 Å the space group is Cm. The electrons or holes that it frees crowd the bands of so small a supercell, which can make its energy far too high. In a supercell of 96 atoms that repeats every 10.8 Å, the calculation gave −0.53 eV for the vacancy on Ta1, against bcc Ta (space group Im-3m). The vacancy is set against the supercell relaxed without it, which lies 5.12 eV under the undistorted crystal. A lone vacancy's energy in this crystal may be very different, so nothing here counts as a value. A learned potential (PET-OMat) finds the crystal itself ready to distort, as DFT does, so DFT started from the undistorted crystal. Other minima weren't looked for, and one may be lower."]}, "run_times": {"this_property": ["The learned potential PET-OMat, relaxations of a supercell with a vacancy (95 atoms, 2 defect positions): 63 s on 16 vCPUs (AMD EPYC).", "r²SCAN relaxation in a fixed cell, 3 runs (3×3×3 k-mesh): from 3.7 min (96 atoms, 8 steps) to 6.5 min (95 atoms, 14 steps) on 16 vCPUs (AMD EPYC), summing to 15 min.", "r²SCAN single point, 6 runs: from 1.8 min (95 atoms, 3×3×3 k-mesh, spin-polarised) to 4.7 min (96 atoms, 135 k-points) on 16 vCPUs (AMD EPYC), summing to 19 min.", "r²SCAN single point, 2 runs (16 atoms): 15 s (162 k-points) and 52 s (810 k-points) on 4 vCPUs (AMD EPYC).", "Together these used 9.4 vCPU-hours.", "Its runs, timed or not, include those on the perfect crystal, but not any shared ones behind its element's energy."]}}